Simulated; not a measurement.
{"formula": "BaAgAuBi2", "space_group": "P2_1/m", "property": "Bader charges", "method": {"name": "r²SCAN+rVV10, with Bader's analysis of the density", "program": "our DFT code", "known_error": "In our tests on over 100 crystals, our DFT code's and VASP's mean charges of an element differed by 0.01 e in the median, and by about 0.3 e at most, in perchlorates, where our DFT code's match a calculation with all the electrons."}, "notes": ["Sites are numbered by element in the order of the structure's list, and are given only where an element's atoms differ by 0.05 e or more.", "A Bader charge is not an oxidation state: in a salt it's usually smaller, and in an alloy it also counts how the atoms share the space.", "Our own script averages the atoms' charges, and gives any maximum of the density on a bond between two like atoms of a non-metal or metalloid to those atoms.", "Electrons between the atoms, as in an electride, count as an atom's unless the density has a maximum there.", "The values leave out spin–orbit coupling."], "structure": {"cell": {"a": 5.081, "b": 4.876, "c": 11.518, "beta": 91.23}, "sites": [["Ba", "2e", 0.2286, 0.25, 0.2391], ["Ag", "2e", 0.2506, 0.25, 0.6365], ["Au", "2e", 0.8275, 0.25, 0.0016], ["Bi", "2e", 0.3186, 0.25, 0.8788], ["Bi", "2e", 0.7475, 0.25, 0.5031]], "relaxed_in": "r²SCAN+rVV10", "starting_structure": "a calculated one, made by putting other elements into a structure from the Materials Project or the Crystallography Open Database and relaxing it with the learned potential PET-OMat"}, "values": {"mean_charges_e": {"Ba": 1.32, "Ag": -0.38, "Au": -0.63, "Bi": -0.15}, "charges_of_unlike_sites_e": {"Bi1": -0.05, "Bi2": -0.25}, "mean_basin_volumes_Å3": {"Ba": 28.6, "Ag": 24.8, "Au": 25.9, "Bi": 31.7}}, "ground_state": {"method": "r²SCAN+rVV10", "program": "our DFT code", "energy_above_hull_meV_per_atom": 52, "magnetic_order": "none"}, "run_times": {"this_property": ["Our DFT code, r²SCAN+rVV10 single point with Bader charges (10 atoms, 294 k-points): 20 s on 16 vCPUs (AMD EPYC)."]}}